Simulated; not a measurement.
{"formula": "IrAgZn4", "space_group": "C2/m", "property": "electric field gradients and quadrupole couplings", "method": {"name": "r²SCAN", "program": "dft", "known_error": "These runs use's own PAW data, which differ from the ground state's."}, "notes": ["The gradients are for atoms at rest. Vzz is the tensor's principal value of largest size. A coupling is the size of eQVzz/h, for the isotope's tabulated quadrupole moment Q (Stone, IAEA, INDC(NDS)-0833, 2021). A site's number counts its element's sites in the structure's order.", "Spin–orbit coupling is left out, which can move the gradients at and beside Ir. In our tests it moved some heavy elements' by next to nothing, and Bi's in Bi₂Se₃ by over half."], "caution": "Some of these results are doubtful; see the notes after them.", "structure": {"cell": {"a": 9.164, "b": 2.912, "c": 6.987, "beta": 112.37}, "sites": [["Ir", "2a", 0, 0, 0], ["Ag", "2c", 0, 0, 0.5], ["Zn", "4i", 0.332, 0, 0.6803], ["Zn", "4i", 0.335, 0, 0.1548]], "relaxed_in": "r²SCAN", "starting_structure": "a calculated one from the Alexandria database"}, "values": {"sites": {"Ir": {"Vzz_1e21_V_per_m2": 15.0, "asymmetry": 0.93, "Vzz_axis": "at 56° to its shortest bond (to Zn)", "isotope": "191Ir", "quadrupole_coupling_size_MHz": 296, "highest_NQR_line_MHz": 168}, "Ag": {"Vzz_1e21_V_per_m2": 2.8, "asymmetry": 0.42}, "Zn1": {"Vzz_1e21_V_per_m2": -3.49, "asymmetry": 0.87, "isotope": "67Zn", "quadrupole_coupling_size_MHz": 10.3, "highest_NQR_line_MHz": 2.78}, "Zn2": {"Vzz_1e21_V_per_m2": -4.32, "asymmetry": 0.57, "isotope": "67Zn", "quadrupole_coupling_size_MHz": 12.7, "highest_NQR_line_MHz": 3.62}}}, "ground_state": {"method": "r²SCAN", "program": "dft", "energy_above_hull_meV_per_atom": 83, "magnetic_order": "none"}, "notes_on_the_results": {"notes": ["By Löwdin's projections in the DFT code, Ir's d orbitals hold 8.58 electrons, and dxy + dx²−y² − (dxz + dyz)/2 − dz² is −0.06, with z along the axis of Vzz. These counts move charge from anions to cations, so they compare only between sites with like neighbours, and to about 0.03 electron. A positive imbalance makes Vzz more positive, but uneven p orbitals, which aren't counted, often outweigh it.", "The gradient at Ir is less sure than the known error says.", "At Ag, Zn1 and Zn2, a coarser mesh of k-points may change the gradient by up to a quarter, or by 0.04 × 10²¹ V/m² where it is small.", "Where the asymmetry is near 1, Vzz's sign and axis say little."]}, "run_times": {"this_property": ["r²SCAN single point with electric field gradients (6 atoms, 4,500 k-points): 78 s on 4 vCPUs (Intel Xeon).", "r²SCAN single point with electric field gradients on a coarser k-mesh as a check (6 atoms, 2,100 k-points): 67 s on 4 vCPUs (Intel Xeon).", "r²SCAN single point (6 atoms, 972 k-points): 21 s on 4 vCPUs (AMD EPYC).", "Together these used 11 vCPU-minutes."]}}